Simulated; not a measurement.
{"formula": "LiBaF3", "space_group": "Pm-3m", "property": "the electronic permittivity and Born charges in a chosen functional, on the same structure", "method": {"name": "the electrons' response, starting from the crystal as relaxed in r²SCAN", "program": "our DFT code", "settings": {"functional": "hse06"}, "run_in": "HSE06", "as_run": ["Our DFT code calculated the response to a field by perturbation theory in HSE06, on the structure from r²SCAN."], "by_quantity": ["birefringence: HSE06, on the structure from r²SCAN, of the electrons alone, at long wavelengths; in size", "electronic permittivity: HSE06, on the structure from r²SCAN", "refractive index: HSE06, on the structure from r²SCAN, of the electrons alone, at long wavelengths"], "in_general": "Perturbation theory in the chosen functional, with no U, gives the electrons' response to a uniform field, with local fields and exchange and correlation. The structure and magnetic order stay the ground state's, so a difference between functionals is the electrons' alone. Against about 20 crystals' measurements, the mean permittivity in PBEsol was typically 10% high, in r²SCAN 4% high and in HSE06 2% off, more at narrow gaps. Our DFT code, or in a repeat VASP, gives the permittivity and the Born charges, and our own scripts impose the crystal's symmetry and the charges' sum rule, and take square roots for the indices."}, "notes": ["Our DFT code calculated the response to a field by perturbation theory in HSE06, on the structure from r²SCAN."], "values": {"electronic_permittivity_in_HSE06": 2.44, "refractive_index_in_HSE06": 1.561, "birefringence_in_HSE06": 0}, "structure": {"cell": {"a": 3.982}, "sites": [["Li", "1a", 0, 0, 0], ["Ba", "1b", 0.5, 0.5, 0.5], ["F", "3d", 0.5, 0, 0]], "relaxed_in": "r²SCAN", "starting_structure": "a calculated one from the Materials Project"}, "notes_on_the_results": {"notes": ["Electronic permittivity ε∞, with the ions held: 2.44. Well below the gap and above the vibrations, the mean gives a refractive index of 1.561.", "Born charges in e, as means over directions: Li +1.06, Ba +2.72, F −1.26 (principal values −1.37, −1.37 and −1.04)."]}, "run_times": {"this_calculation": ["Our DFT code, HSE06 single point (5 atoms, 54 k-points): 9 s on 16 vCPUs (Intel Xeon).", "Our DFT code, HSE06 DFPT permittivity and Born charges with their ground state (5 atoms, 54 k-points, 96-point k-mesh for the field's response in a reduced basis, 3×3×3 k-mesh for the exact exchange in that response): 47 s on 16 vCPUs (AMD EPYC).", "Together these used 15 vCPU-minutes."]}}